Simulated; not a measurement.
{"formula": "CaAg4Al8", "space_group": "I4/mmm", "property": "relaxed structure and formation energy", "method": {"name": "r²SCAN", "program": "dft", "known_error": "On alloys and other crystals with few anions or none in our tests, it missed measured formation enthalpies by 0.05 eV per atom and volumes by 1.5% on average. Its competing phases and elements may have used any of our builds. Put on one zero, their energies agreed within 0.13 meV per atom in nine of ten, but about one magnetic run in fifty ended in another state."}, "notes": ["A learned potential took the relaxation's first steps, and DFT finished it. No distortion of lower symmetry was looked for, except any that an order of spins or orbitals brings, so the crystal may be unstable against one.", "The hull is built from a list of measured and predicted phases of these elements, in the same method. Most of those were relaxed by a learned potential and then loosely by DFT, which in a few left the potential's cell as it was.", "In our tests the cohesive energies of 22 transition metals missed by 0.4 eV per atom on average, and a compound carries its elements' errors in proportion.", "The states at the Fermi level are averaged over about 0.1 eV.", "A label such as Al1 counts that element's sites, in the structure's order.", "The formation energy is relative to fcc Ca, fcc Ag and fcc Al.", "Our list of phases has no other structure of this formula, so none was compared."], "values": {"formation_energy_eV_per_atom": -0.126, "energy_above_hull_meV_per_atom": 28, "cohesive_energy_eV_per_atom": 3.38, "band_gap_eV": 0.0, "states_at_fermi_level_per_eV_per_atom": 0.24, "unenhanced_sommerfeld_coefficient_mJ_per_K2_per_mol_of_atoms": 0.57, "density_g_per_cm3": 5.0, "volume_Å3_per_atom": 17.58, "magnetic_order": "none", "dimensions_of_bonding": 3, "is_polar": false, "nearest_neighbours_Å": {"Al–Al": 2.67, "Ag–Al": 2.68, "Ca–Al": 3.24}, "neighbours": {"Ca": "12 Al (4 at 3.24 and 8 at 3.38 Å) and 8 Ag at 3.51 Å", "Ag": "8 Al (4 at 2.68 and 4 at 2.83 Å), 2 Ag at 2.73 Å and 2 Ca at 3.51 Å [icosahedron]", "Al1": "9 Al at 2.67 to 3.32 Å, 4 Ag at 2.83 Å and 1 Ca at 3.24 Å", "Al2": "4 Ag at 2.68 Å, 6 Al (2 at 2.83, 2 at 2.90 and 2 at 3.00 Å) and 2 Ca at 3.38 Å [distorted icosahedron]"}, "lowest_mixture_of_other_formulas": [{"formula": "Al", "share_of_atoms": 0.359}, {"formula": "CaAg8Al4", "space_group": "I4/mmm", "share_of_atoms": 0.333, "formation_energy_eV_per_atom": -0.183, "structure_is_from": "OQMD"}, {"formula": "CaAg2Al3", "space_group": "P6/mmm", "share_of_atoms": 0.308, "formation_energy_eV_per_atom": -0.302, "structure_is_from": "Alexandria"}], "energy_above_that_mixture_meV_per_atom": 28}, "structure": {"cell": {"a": 9.154, "c": 5.453}, "sites": [["Ca", "2a", 0, 0, 0], ["Ag", "8f", 0.25, 0.25, 0.25], ["Al", "8i", 0.3543, 0, 0], ["Al", "8j", 0.2815, 0.5, 0]], "relaxed_in": "r²SCAN", "before_relaxation": {"source": "a guess, made by putting other elements into another crystal's structure, and relaxing or resizing it with learned potentials", "space_group": "I4/mmm", "cell": {"a": 9.154, "c": 5.46}, "sites": [["Ca", "2a", 0, 0, 0], ["Ag", "8f", 0.25, 0.25, 0.25], ["Al", "8i", 0.3542, 0, 0], ["Al", "8j", 0.2819, 0.5, 0]]}}, "notes_on_the_results": {"notes": ["The relaxed crystal is itself among the listed phases, one built by analogy with a form of CaCu₄Al₈.", "No lower state came from starting with parallel spins."]}, "run_times": {"relaxation_and_ground_state": ["The learned potential PET-MAD, first guess at the structure, which DFT may not use (13 atoms): 11 s on 4 vCPUs (AMD EPYC).", "r²SCAN single point, 5 runs (13 atoms): from 10 s (45 k-points, spin-polarised) to 18 s (384 k-points) on 4 vCPUs (AMD EPYC), summing to 69 s.", "r²SCAN relaxation (13 atoms, 160 k-points, 5 steps): 8 s on 16 vCPUs (AMD EPYC).", "r²SCAN single point with band energies (13 atoms, 180 k-points, bands at 129 k-points): 8 s on 16 vCPUs (AMD EPYC).", "Together these used 9.6 vCPU-minutes."]}}